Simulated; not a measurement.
{"title": "On bare bixbyite In₂O₃(111), one In atom takes 1 hfac", "sort": "removal by an acid", "process": "A model of a step in thermal atomic layer etching. Materials and reagents are varied systematically, so this pair needn't be a known or workable etch.", "surface": "bare bixbyite In₂O₃(111). The reacting atom is one of the top In atoms, chosen for its low coordination. It starts with 5 O as neighbours.", "notation": "Each energy is that of its equation's right side less the left, so it's negative where energy is released. What isn't in square brackets is a gas. hfac is hexafluoroacetylacetonate.", "series": [{"series": "On oxides, a metal atom takes 1 hfac", "what_changes": "the surface", "here": "bare bixbyite In₂O₃(111)"}, {"series": "On the (111) face of a bixbyite oxide, a metal atom takes 1 hfac", "what_changes": "the compound", "here": "In₂O₃"}, {"series": "On bare bixbyite In₂O₃(111), one In atom takes 1 of an anionic ligand", "what_changes": "the ligand", "here": "hfac"}, {"series": "On bare bixbyite In₂O₃(111), one In atom takes one hfac after another", "what_changes": "their number", "here": 1}], "method": {"slab": "The slab was cut from the bulk crystal, with 3 trilayers, of which the lowest is held. Its back is bare and relaxed. For this record DFT relaxed all but the 40 held atoms of the slab's 120 (In₄₈O₇₂), in a periodic cell of 14.32 by 14.32 Å at 120° (1.78 nm²) that is 27.5 Å high.", "dft": "Plane-wave PAW DFT in our DFT code, with a cutoff of 570 eV (around which the plane waves fade out), the Γ point alone, Gaussian smearing of 0.02 eV and a dipole correction. Each gas is one molecule in a box, at the same cutoff. Structures were converged on r²SCAN+rVV10's own forces, to 0.03 eV/Å unless a doubt says otherwise, by our optimiser, in which a learned potential only chooses the next point. Each energy is then a single point with a search for lower electronic states, magnetic ones included. The values in HSE06-D3(BJ), rev-vdW-DF2, RPBE and ωB97M-V are such single points on r²SCAN+rVV10's structures, and not those methods' own minima or saddles. RPBE has no dispersion term, so can put a state that dispersion binds, as it does a large adsorbed molecule, far too high.", "search": "Each changed surface was searched with the potential PET-MAD-S 1.6, learned from r²SCAN without spin, with D3(BJ) added, in 528 relaxations from random starts, short hot dynamics, ligands placed anew, hops of anions and hops of protons. Only forms in which every ligand is whole and bonded to the reacting atom, and no other metal atom has moved by over 1.6 Å, were counted. Those counts include a deeper search, from new starts and with more moves of anions, for the surface with 1 hfac on its In atom and 1 H on its O atoms. More starts were then made from these states' forms and their relatives' (with other ligands, or more or fewer, on this slab or a like one), and most were first relaxed and ranked with a second learned potential. Such a start led DFT to the given form of [the surface with 1 hfac on its In atom and 1 H on its O atoms]. This record's counts and times leave out that ranking, and the starts that weren't kept. Molecules' shapes and spins were searched with the learned potential OrbMol-v2. DFT relaxed the lowest one or few of each, and its own lowest is given. A lower form may exist."}, "known_errors": ["This sort missed our check against whether acetylacetone etches oxide powders continuously, a little or not at all, which tests only an order. Over 9 cases, the energy of an atom's whole removal from one flat face in r²SCAN+rVV10 put 7 of 20 like pairs (35%) in the measured order, where the mark was 75% and chance gives 50%. So these energies alone don't tell which oxides an acid etches. No other acid was tested. Split afterwards, 4 of 6 pairs of one valence were right, but only 3 of the other 14. The likely reason is that these energies lack the entropy of the gas that is used up, and so favour a metal that takes more ligands.", "A search with twice the effort and another seed led DFT to a form of one of the changed surfaces over 0.1 eV lower in 11 of 46 repeated cases (by up to 1.33 eV). Those repeats were made without any deeper search. On halides, slabs with 1.5 to 2.1 times the atoms changed 12 cases' energies by 0.076 eV on average (2.1% of their mean size), and by at most 0.22. VASP, on the same structures and where it found the same total moments, changed 26 cases' energies by 0.035 eV on average (1.3% of their mean size), and by at most 0.18. A finer k-mesh changed 24 cases' energies by 0.007 eV on average (0.2% of their mean size), and by at most 0.08.", "With two or more ligands on the atom, one search alone can miss a far lower form. ", "Molecules and crystals passed our check of the changes between like cases, against measured or tabulated enthalpies, which include the vibrations that these energies lack. r²SCAN+rVV10's mean errors, with their shares of the enthalpies' mean size, were 0.17 eV (5%) for 19 sublimations of halides, 0.10 eV (9%) for 13 gaseous dimers and adducts, 0.31 eV (33%) for 9 gas reactions that each exchange two to four F for Cl (half of it from InF₃ alone) and 0.33 eV (35%) for 4 reactions that form gaseous acetylacetonates. In the first two groups its values mostly lie above the enthalpies. On r²SCAN+rVV10's structures the four shares were 4, 8, 50 and 52% in HSE06-D3(BJ); 11, 10, 39 and 46% in rev-vdW-DF2; 43, 42, 41 and 53% in RPBE; 4, 5, 35 and 24% in ωB97M-V.", "Energies are electronic ones, extrapolated to no smearing, with no zero-point, thermal or entropy terms and no spin–orbit coupling. They hold for this slab and coverage, and the slab's size wasn't varied for this case.", "These are differences between minima. No barrier was calculated, nor any decomposition of the ligands, and each gas is the one written molecule, though some would condense or form larger ones."], "values": [{"quantity": "energy to take up the last ligand from its acid", "definition": "[the starting surface] + Hhfac → [the surface with 1 hfac on its In atom and 1 H on its O atoms]", "eV": {"r²SCAN+rVV10": -2.7, "HSE06-D3(BJ)": -2.41, "rev-vdW-DF2": -1.92, "RPBE": -0.27, "ωB97M-V": -2.8}, "agreement": "The 4 methods with dispersion agree on the sign, and span 0.88 eV, or 33% of r²SCAN+rVV10's value. RPBE, without dispersion, has the same sign as r²SCAN+rVV10."}], "notes": ["In the search for the surface with 1 hfac on its In atom and 1 H on its O atoms, DFT met a form 0.36 eV lower in which a ligand was no longer bonded to the reacting atom. That form was passed over, so the state may be metastable."], "states": {"about": "All of these are r²SCAN+rVV10's, unless a key names another method. An atom's number is its place in the cell, and a bonded neighbour is any atom within about 1.3 times the sum of the covalent radii. A slab's gap and edges are those of the whole thin slab at its k-points, surface states and underside included, so they aren't the material's own. The dipole is the whole cell's, and is positive where its positive end is on top. Numbers differ from state to state. Positions are those of the reacting atom, its ligands and their bonded neighbours, or of the atoms around a vacancy, with the vacuum along +z.", "each": [{"state": "the starting surface", "formula": "In₄₈O₇₂", "bonded_neighbours_Å": {"In107": "O116 2.10, O78 2.13, O109 2.13, O110 2.15, O89 2.30"}, "bonds_that_tie_it_to_the_surface_Å": {"In107": [2.1, 2.13, 2.13, 2.15, 2.3]}, "bader_charges_e": {"In107": 1.91}, "gap_eV": {"r²SCAN+rVV10": 1.42, "HSE06-D3(BJ)": 2.39}, "band_edges_from_the_vacuum_eV": {"r²SCAN+rVV10": {"highest_filled": -6.51, "lowest_empty": -5.09}, "HSE06-D3(BJ)": {"highest_filled": -7.19, "lowest_empty": -4.8}}, "dipole_e_Å": 0.0, "positions_Å": "O78 5.51 3.12 10.99; O89 3.23 4.23 12.35; In107 5.17 3.21 13.09; O109 6.97 2.15 13.48; O110 5.53 5.29 13.48; O116 3.66 1.83 13.58"}, {"state": "the surface with 1 hfac on its In atom and 1 H on its O atoms", "formula": "In₄₈C₅H₂O₇₄F₆", "other_starts_relaxed_by_dft_lie_higher_by_eV": [0.23, 0.23], "bonded_neighbours_Å": {"In107": "O116 2.10, O109 2.13, O110 2.17, O78 2.17, O89 2.33, O134 2.35", "H121": "O119 0.96"}, "bonds_that_tie_it_to_the_surface_Å": {"In107": [2.1, 2.13, 2.17, 2.17, 2.33]}, "ligands'_bonds_to_metal_atoms_Å": ["hfac: O122–In105 2.41, O134–In107 2.35"], "rise_from_its_starting_place_Å": 0.07, "bader_charges_e": {"In107": 1.98, "O122": -1.23, "O134": -1.21, "sum over the ligands": -0.85}, "gap_eV": {"r²SCAN+rVV10": 1.49, "HSE06-D3(BJ)": 2.47}, "band_edges_from_the_vacuum_eV": {"r²SCAN+rVV10": {"highest_filled": -6.5, "lowest_empty": -5.02}, "HSE06-D3(BJ)": {"highest_filled": -7.21, "lowest_empty": -4.74}}, "dipole_e_Å": 0.01, "positions_Å": "O78 5.53 3.11 11.02; O89 3.28 4.25 12.32; In94 -0.30 6.00 12.65; In105 1.87 2.84 13.07; In107 5.18 3.20 13.16; O109 6.99 2.13 13.49; O110 5.60 5.32 13.38; O116 3.66 1.78 13.46; O119 0.02 1.98 14.05; H121 -0.07 2.03 15.01; O122 1.45 4.50 14.76; C123 1.98 5.51 15.28; C124 0.99 6.60 15.77; F125 1.45 7.85 15.59; F126 -0.20 6.53 15.11; F127 0.73 6.45 17.06; C128 3.32 5.82 15.56; C129 4.36 4.86 15.62; C130 5.66 5.33 16.32; F131 5.97 6.61 16.04; F132 5.50 5.24 17.65; F133 6.70 4.57 15.98; O134 4.30 3.67 15.28; H135 3.52 6.80 15.96"}, {"state": "Hhfac", "formula": "C₅H₂O₂F₆", "bonded_neighbours_Å": {"H1": "O14 1.01"}, "bader_charges_e": {"H1": 0.65, "O14": -1.16}}]}, "run_times": ["r²SCAN+rVV10 relaxation in our DFT code, with the learned potential PET-MAD choosing the steps, 6 runs (120 to 135 atoms): 43 to 506 s each on 16 vCPUs (AMD EPYC, AMD EPYC 9755).", "r²SCAN+rVV10 single point in our DFT code, with a search for lower electronic states, 6 runs (120 to 135 atoms): 70 to 211 s each on 16 vCPUs (AMD EPYC, AMD EPYC 9755).", "search for low forms with the learned potential PET-MAD and D3(BJ), 3 runs (122 to 135 atoms): 1,758 to 4,828 s each on 16 vCPUs (AMD EPYC).", "search for low forms with the learned potential PET-MAD and D3(BJ), 2 runs (120 to 122 atoms): 1,525 to 2,192 s each on 32 vCPUs (AMD EPYC).", "rev-vdW-DF2 single point in our DFT code, with a search for lower electronic states, 2 runs (120 to 135 atoms): 56 to 162 s each on 16 vCPUs (AMD EPYC, AMD EPYC 9755).", "RPBE single point in our DFT code, with a search for lower electronic states, 2 runs (120 to 135 atoms): 35 to 113 s each on 16 vCPUs (AMD EPYC, AMD EPYC 9755).", "HSE06-D3(BJ) single point in our DFT code, with a search for lower electronic states, 2 runs (120 to 135 atoms): 15 to 20 s each on one H100.", "ωB97M-V single point in our DFT code, with a search for lower electronic states (120 atoms): 31 s on one H200.", "ωB97M-V single point in our DFT code, with a search for lower electronic states (135 atoms): 43 s on one H100.", "search for a molecule's low forms with the learned potential OrbMol-v2 (15 atoms): 82 s on 8 vCPUs (AMD EPYC).", "r²SCAN+rVV10 relaxation of a molecule in our DFT code, with the learned potential OrbMol-v2 choosing the steps (15 atoms): 27 s on 16 vCPUs (AMD EPYC).", "r²SCAN+rVV10 single point of a molecule in our DFT code, with a search for lower electronic states (15 atoms): 29 s on 16 vCPUs (AMD EPYC).", "rev-vdW-DF2 single point of a molecule in our DFT code, with a search for lower electronic states (15 atoms): 20 s on 16 vCPUs (AMD EPYC).", "RPBE single point of a molecule in our DFT code, with a search for lower electronic states (15 atoms): 13 s on 16 vCPUs (AMD EPYC).", "HSE06-D3(BJ) single point of a molecule in our DFT code, with a search for lower electronic states (15 atoms): 19 s on one H200.", "ωB97M-V single point of a molecule in our DFT code, with a search for lower electronic states (15 atoms): 22 s on one H200."]}